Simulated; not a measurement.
{"material": "amorphous TiO₂", "defect": "Ir in place of Ti", "method": "These results are calculated by density functional theory, in the hybrid HSE06 unless a key names another functional. The film is modelled by 6 periodic cells, with no surface, which were chosen from 8 for a low energy and a wide gap. First the learned potential PET-MAD-S 1.6 quenched them from the melt at about 50 K/ps, with springs to keep hot anions from pairing. r²SCAN then aged each by keeping whichever of over 100 local disturbances lowered it, and r²SCAN+rVV10 relaxed it to zero stress. Plain r²SCAN then relaxed its atoms once more. Each site is a random Ti atom of a cell. The film only relaxes about the defect, and isn't melted or annealed with it, so an impurity that was there during growth may be bonded otherwise. Our plane-wave PAW DFT code relaxed each charge at fixed volume and spin, first in r²SCAN (500 eV) from distorted starts and from the neighbouring charges' structures, and then in HSE06 (450 eV) from the best of those, at Γ. Spin–orbit coupling and zero-point motion are left out. Charged cells have Kumagai and Oba's correction, and vertical levels that of Gake et al., both in our own code, with the film's dielectric constants from perturbation theory in r²SCAN, at Γ in one to three of its cells.", "known_error": "In our tests, mostly on vacancies, H and main-group guests in oxides and nitrides, a site's thermodynamic level in HSE06 moved by 0.05 eV in VASP at the same structures (root mean square), by 0.2 in a cell four times as large, and by 0.2 with 60% more starts, which moved a mean of six sites by 0.1. Most hardly moved, and a few by 1 eV or more. Those starts moved HSE06's vertical levels by 0.4 eV, and formation energies in both HSE06 and r²SCAN by 0.2, apart from two sites in Si₃N₄. Where we compared them, HSE06's gaps of such cells lay from about 1.5 eV under measured ones (SiO₂ and AlN) to about 1 over (Nb₂O₅), so whether a level near an edge is in a real film's gap isn't settled.", "check_against_measurements": "In HSE06, eleven vertical levels in amorphous oxides were 0.9 eV from measured absorption, photoemission and detrapping energies (root mean square), which misses our bar of 0.6, though an absorption also has the attraction that these leave out. The error in a change was 1.2 eV, against 2.1 for predicting none. HSE06's thermodynamic levels in two silicate glasses failed against redox potentials in melts: under 80% of pairs were in order, and changes were worse than predicting none. A melt compensates each charge and these cells don't, and the errors follow the defect's charge, by about 1 eV for each unit.", "definitions": "A level is the Fermi level at which two relaxed charges are equal in energy, whatever barrier lies between them. A vertical level keeps the atoms of its first charge, and has no attraction between electron and hole. Each method's edges are its own highest filled and lowest empty levels of the same cell with nothing added. They can be tail states, and they and the film's own traps can lie on the miscoordinated atoms that a fast quench leaves. U is the level at which a charge gains an electron less that at which it loses one. It is given only at sites where every carrier is on or beside the defect, and the spin on the Ir changes in both steps with no bond between anions made or broken, so its mean needn't be the difference of the mean levels. A carrier counts as spread if under about half of it lies in a sphere of 15 atoms' volume. So small a cell can't hold a shallow, hydrogen-like state. A state with no unpaired electron is spin-restricted. Each method has its own state of each charge, which is the lowest that it found, except that one with a spread carrier has to be 0.7 eV lower to count, and one with a carrier trapped elsewhere 0.5 eV. Charges that weren't tried can be lower, as the film itself can trap further carriers. A bond is any contact within 0.45 Å of the covalent radii's sum that no third atom bridges at over 80°. Formation energies have the Fermi level at the method's own valence edge, and exchange atoms with fcc Ir and ω-Ti. They leave out what the glass itself gained, where undoing the defect shows a gain. If the Ir held all the change, its formal valence would be the charge plus 4. An atom's spin or share is that in its Voronoi cell.", "charges_tried": ["+1", "0", "−1", "−2", "−3"], "site": "4 of 6", "place_angstrom": [2.47, 3.14, 3.86], "bonds_of_the_Ti_that_was_there_in_r2scan": "O at 1.78, O at 1.81, O at 1.96, O at 1.97, O at 1.98 Å", "the_host_cells_atoms_by_number_of_bonds_in_r2scan": {"O": {"2": 16, "3": 46, "4": 10}, "Ti": {"4": 2, "5": 7, "6": 22, "7": 5}}, "structure_before_relaxing_made_from_the_r2scan_host": {"lattice_angstrom": [[10.589, 0.21, 0.247], [0.209, 10.843, 0.093], [0.248, 0.098, 10.787]], "positions_angstrom": {"O1": [4.36, 4.48, 0.69], "O2": [4.4, 3.55, 3.91], "O3": [6.6, 5.68, 9.8], "O4": [8.26, 1.69, 6.59], "O5": [0.23, 1.23, 9.55], "O6": [7.53, 3.65, 0.26], "O7": [5.27, 7.75, 9.95], "O8": [6.3, 8.4, 4.4], "O9": [2.71, 1.0, 9.96], "O10": [9.65, 1.86, 1.42], "O11": [5.15, 6.38, 3.42], "O12": [9.17, 4.1, 5.79], "O13": [9.73, 1.47, 4.36], "O14": [2.16, 7.64, 7.29], "O15": [6.7, 1.44, 4.33], "O16": [5.92, 8.26, 1.43], "O17": [1.65, 4.91, 0.65], "O18": [1.21, 3.0, 5.16], "O19": [9.97, 8.36, 7.82], "O20": [5.02, 11.01, 8.32], "O21": [1.53, 2.36, 2.55], "O22": [9.52, 4.67, 0.93], "O23": [6.15, 6.33, 6.13], "O24": [5.36, 10.74, 5.59], "O25": [3.48, 8.51, 4.7], "O26": [8.58, 3.46, 3.26], "O27": [1.55, 10.95, 1.4], "O28": [8.72, 2.81, 9.04], "O29": [8.7, 8.13, 2.75], "O30": [2.65, 4.91, 3.05], "O31": [4.94, 8.17, 7.07], "O32": [1.84, 6.01, 9.26], "O33": [10.25, 10.26, 3.14], "O34": [4.23, 5.68, 8.46], "O35": [10.91, 2.48, 7.53], "O36": [5.1, 2.55, 6.89], "O37": [10.17, 9.68, 0.49], "O38": [9.34, 7.13, 9.93], "O39": [0.26, 6.91, 0.8], "O40": [6.67, 3.71, 5.25], "O41": [6.74, 1.2, 0.63], "O42": [2.88, 9.31, 10.65], "O43": [2.73, 1.71, 7.47], "O44": [11.11, 8.79, 5.41], "O45": [5.82, 2.89, 9.52], "O46": [7.45, 5.16, 7.65], "O47": [3.3, 1.69, 4.91], "O48": [8.9, 10.67, 8.82], "O49": [8.42, 9.99, 5.31], "O50": [7.3, 6.3, 1.31], "O51": [4.2, 1.84, 1.37], "O52": [4.95, 10.31, 0.23], "O53": [2.67, 10.22, 6.71], "O54": [0.58, 3.67, 9.79], "O55": [10.02, 5.3, 8.28], "O56": [1.89, 4.13, 7.5], "O57": [6.98, 10.3, 2.7], "O58": [10.8, 6.26, 3.55], "O59": [3.26, 3.32, 9.47], "O60": [7.68, 5.84, 3.73], "O61": [0.97, 5.72, 5.89], "O62": [1.43, 8.18, 2.59], "O63": [10.82, 11.07, 6.74], "O64": [1.62, 10.93, 4.31], "O65": [6.15, 3.85, 2.23], "O66": [8.93, 6.74, 6.02], "O67": [0.88, 9.55, 8.85], "O68": [3.35, 6.85, 1.35], "O69": [7.35, 7.69, 8.48], "O70": [3.64, 5.91, 5.79], "O71": [7.95, 9.17, 10.67], "O72": [3.68, 9.83, 2.31], "Ti73": [6.67, 10.25, 0.93], "Ti74": [4.72, 7.19, 5.14], "Ti75": [4.5, 4.93, 2.55], "Ti76": [3.33, 4.97, 10.17], "Ti77": [9.33, 1.34, 7.91], "Ti78": [10.54, 7.0, 5.12], "Ti79": [0.19, 1.1, 2.45], "Ti80": [3.29, 0.39, 0.86], "Ti81": [7.06, 7.41, 10.6], "Ti82": [7.59, 5.26, 5.56], "Ti83": [10.26, 8.7, 2.05], "Ti84": [9.67, 3.01, 10.75], "Ti85": [5.87, 6.61, 8.03], "Ti86": [4.48, 9.92, 6.96], "Ti87": [1.69, 1.22, 5.97], "Ti88": [2.62, 5.83, 7.33], "Ti89": [1.63, 6.22, 1.99], "Ti90": [8.24, 2.57, 4.84], "Ti91": [4.11, 8.37, 0.59], "Ti92": [1.15, 9.03, 7.07], "Ti93": [7.24, 4.03, 9.18], "Ti94": [2.43, 9.41, 3.56], "Ti95": [5.74, 2.72, 0.76], "Ti96": [8.95, 6.79, 8.0], "Ti97": [1.48, 10.5, 10.35], "Ti98": [6.82, 10.24, 4.49], "Ti99": [10.8, 4.31, 6.84], "Ti100": [9.6, 9.2, 9.55], "Ti101": [10.9, 5.87, 10.48], "Ti102": [1.59, 2.42, 8.87], "Ti103": [5.2, 2.29, 5.07], "Ti104": [4.44, 1.93, 8.4], "Ti105": [7.01, 7.44, 2.92], "Ti106": [10.11, 10.49, 5.02], "Ti107": [7.96, 4.62, 2.05], "Ir108": [2.47, 3.14, 3.86]}}, "gap_in_hse06_ev": 4.23, "gap_in_r2scan_ev": 2.96, "levels": [{"charges": "+1/0", "above_valence_edge_in_hse06_ev": 2.24, "below_conduction_edge_in_hse06_ev": 1.99, "above_valence_edge_in_r2scan_ev": 1.68}, {"charges": "0/−1", "above_valence_edge_in_hse06_ev": 2.56, "below_conduction_edge_in_hse06_ev": 1.68, "above_valence_edge_in_r2scan_ev": 1.99}, {"charges": "−1/−2", "above_valence_edge_in_hse06_ev": 3.35, "below_conduction_edge_in_hse06_ev": 0.89, "above_valence_edge_in_r2scan_ev": 2.62}, {"charges": "−2/−3", "above_valence_edge_in_hse06_ev": 3.38, "below_conduction_edge_in_hse06_ev": 0.86, "above_valence_edge_in_r2scan_ev": 2.45}], "vertical_levels": [{"from_charge": "+1", "to_charge": "0", "above_valence_edge_in_hse06_ev": 3.12, "below_conduction_edge_in_hse06_ev": 1.11}, {"from_charge": "0", "to_charge": "+1", "above_valence_edge_in_hse06_ev": 1.12, "below_conduction_edge_in_hse06_ev": 3.12}, {"from_charge": "0", "to_charge": "−1", "above_valence_edge_in_hse06_ev": 3.46, "below_conduction_edge_in_hse06_ev": 0.77}, {"from_charge": "−1", "to_charge": "0", "above_valence_edge_in_hse06_ev": 1.53, "below_conduction_edge_in_hse06_ev": 2.7}, {"from_charge": "−2", "to_charge": "−1", "above_valence_edge_in_hse06_ev": 1.98, "below_conduction_edge_in_hse06_ev": 2.26}, {"from_charge": "−2", "to_charge": "−3", "above_valence_edge_in_hse06_ev": 4.27, "below_conduction_edge_in_hse06_ev": -0.04, "notes_on_hse06": ["Here it lies within the conduction band."]}, {"from_charge": "−3", "to_charge": "−2", "above_valence_edge_in_hse06_ev": 2.65, "below_conduction_edge_in_hse06_ev": 1.58}], "u_by_charge_in_hse06_ev": {"0": 0.31, "−1": 0.79, "−2": 0.03}, "states_in_hse06": [{"charge": "+1", "unpaired_electrons": 2, "carriers": "on or beside the defect", "lowest_of_the_charges_tried_at_fermi_levels": "below 2.24 eV", "formation_energy_in_r2scan_ev": 7.25, "correction_included_in_hse06_ev": 0.14, "bonds_of_the_added_Ir": "O at 1.80, O at 1.89, O at 1.90, O at 1.93, O at 2.00 Å", "atoms_with_most_spin": [{"atom": "Ir108", "spin": 1.12}, {"atom": "O21", "spin": 0.41, "from_the_added_atom_angstrom": 1.8, "bonds": "Ir at 1.80, Ti at 1.95 Å"}, {"atom": "O47", "spin": 0.12, "from_the_added_atom_angstrom": 1.9, "bonds": "Ir at 1.93, Ti at 2.05, Ti at 2.11 Å"}, {"atom": "O18", "spin": 0.1, "from_the_added_atom_angstrom": 1.9, "bonds": "Ir at 1.90, Ti at 1.95, Ti at 2.15 Å"}], "other_minima": [{"uncorrected_energy_over_this_in_hse06_ev": 0.18, "unpaired_electrons": 2}, {"uncorrected_energy_over_this_in_hse06_ev": 0.23, "unpaired_electrons": 0}], "unpaired_electrons_tried_in_either_method": [0, 2, 4], "starts": {"HSE06": 3, "r²SCAN": 11}, "largest_force_ev_per_angstrom": 0.008, "relaxed_positions_of_atoms_that_moved_over_0.15_angstrom": {"O18": [1.25, 2.84, 5.15], "O21": [1.35, 2.55, 2.66], "O24": [5.35, 10.57, 5.62], "O27": [1.57, 11.12, 1.39], "O68": [3.41, 6.87, 1.53], "Ti75": [4.46, 5.07, 2.43], "Ti103": [5.3, 2.41, 5.13]}}, {"charge": "0", "unpaired_electrons": 1, "carriers": "on or beside the defect", "lowest_of_the_charges_tried_at_fermi_levels": "above 2.24 eV and below 2.56 eV", "formation_energy_in_r2scan_ev": 8.93, "bonds_of_the_added_Ir": "O at 1.90, O at 1.94, O at 1.99, O at 2.00, O at 2.06, O at 2.13 Å", "atoms_with_most_spin": [{"atom": "Ir108", "spin": 0.63}, {"atom": "O47", "spin": 0.14, "from_the_added_atom_angstrom": 1.9, "bonds": "Ir at 1.94, Ti at 1.99, Ti at 2.29 Å"}], "other_minima": [{"uncorrected_energy_over_this_in_hse06_ev": 0.62, "unpaired_electrons": 3}], "unpaired_electrons_tried_in_either_method": [1, 3, 5], "starts": {"HSE06": 3, "r²SCAN": 12}, "largest_force_ev_per_angstrom": 0.038, "relaxed_positions_of_atoms_that_moved_over_0.15_angstrom": {"O2": [4.45, 3.73, 4.06], "O5": [0.25, 1.24, 9.35], "O10": [9.48, 1.76, 1.23], "O12": [9.34, 4.12, 5.66], "O18": [1.62, 2.9, 5.0], "O21": [1.19, 2.34, 2.52], "O24": [5.41, 10.53, 5.72], "O30": [2.64, 4.77, 2.88], "O35": [11.0, 2.43, 7.3], "O38": [9.0, 7.46, 10.04], "O41": [6.35, 1.3, 0.79], "O47": [3.56, 1.49, 4.64], "O51": [3.87, 2.07, 1.71], "O52": [4.76, 10.36, 0.37], "O55": [10.04, 5.63, 8.78], "O68": [3.4, 6.82, 1.52], "O71": [7.75, 9.43, 10.65], "O72": [3.55, 9.91, 2.39], "Ti73": [6.51, 10.3, 1.04], "Ti75": [4.44, 5.07, 2.49], "Ti79": [-0.02, 1.07, 2.33], "Ti80": [3.16, 0.51, 1.02], "Ti87": [1.74, 1.03, 5.95], "Ti95": [5.66, 2.91, 0.77], "Ti99": [11.13, 4.08, 6.31], "Ti100": [9.49, 9.31, 9.61], "Ti103": [5.27, 2.42, 5.06], "Ir108": [2.81, 2.79, 3.41]}}, {"charge": "−1", "unpaired_electrons": 0, "carriers": "on or beside the defect", "lowest_of_the_charges_tried_at_fermi_levels": "above 2.56 eV and below 3.35 eV", "formation_energy_in_r2scan_ev": 10.92, "correction_included_in_hse06_ev": -0.11, "bonds_of_the_added_Ir": "O at 1.97, O at 2.01, O at 2.01, O at 2.03, O at 2.10, O at 2.14 Å", "other_minima": [{"uncorrected_energy_over_this_in_hse06_ev": 0.57, "unpaired_electrons": 2}], "unpaired_electrons_tried_in_either_method": [0, 2, 4], "starts": {"HSE06": 3, "r²SCAN": 18}, "largest_force_ev_per_angstrom": 0.041, "relaxed_positions_of_atoms_that_moved_over_0.15_angstrom": {"O2": [4.47, 3.78, 4.15], "O5": [0.32, 1.2, 9.31], "O9": [2.79, 0.92, 10.09], "O10": [9.49, 1.74, 1.2], "O12": [9.35, 4.13, 5.6], "O18": [1.69, 2.89, 5.02], "O21": [1.19, 2.27, 2.51], "O24": [5.5, 10.44, 5.8], "O26": [8.49, 3.38, 3.16], "O30": [2.62, 4.76, 2.85], "O35": [10.82, 2.64, 7.42], "O38": [9.01, 7.45, 10.04], "O40": [6.83, 3.74, 5.31], "O41": [6.39, 1.29, 0.79], "O42": [2.81, 9.15, 10.65], "O47": [3.63, 1.35, 4.69], "O51": [3.93, 2.06, 1.69], "O52": [4.79, 10.34, 0.41], "O55": [10.05, 5.62, 8.78], "O68": [3.4, 6.8, 1.54], "O71": [7.77, 9.41, 10.65], "Ti73": [6.53, 10.29, 1.05], "Ti75": [4.41, 5.07, 2.49], "Ti79": [0.01, 1.05, 2.32], "Ti80": [3.18, 0.5, 1.05], "Ti82": [7.75, 5.33, 5.56], "Ti86": [4.56, 9.82, 7.14], "Ti87": [2.16, 1.02, 5.67], "Ti94": [2.37, 9.26, 3.59], "Ti95": [5.62, 2.88, 0.79], "Ti99": [11.16, 4.08, 6.3], "Ti102": [1.52, 2.5, 8.64], "Ti103": [5.37, 2.54, 5.11], "Ir108": [2.87, 2.81, 3.39]}}, {"charge": "−2", "unpaired_electrons": 1, "carriers": "on or beside the defect", "lowest_of_the_charges_tried_at_fermi_levels": "above 3.35 eV and below 3.38 eV", "formation_energy_in_r2scan_ev": 13.54, "correction_included_in_hse06_ev": -0.09, "bonds_of_the_added_Ir": "O at 1.90, O at 1.98, O at 2.00, O at 2.05 Å", "atoms_with_most_spin": [{"atom": "Ir108", "spin": 0.74}, {"atom": "O21", "spin": 0.11, "from_the_added_atom_angstrom": 1.9, "bonds": "Ti at 1.75, Ir at 1.90 Å"}], "other_minima": [{"uncorrected_energy_over_this_in_hse06_ev": 0.22, "unpaired_electrons": 1}, {"uncorrected_energy_over_this_in_hse06_ev": 1.0, "unpaired_electrons": 3, "carriers": "some trapped elsewhere in the film"}], "unpaired_electrons_tried_in_either_method": [1, 3], "starts": {"HSE06": 4, "r²SCAN": 18}, "largest_force_ev_per_angstrom": 0.022, "relaxed_positions_of_atoms_that_moved_over_0.15_angstrom": {"O2": [4.13, 3.69, 4.16], "O7": [5.33, 7.98, 9.71], "O9": [2.59, 1.1, 9.94], "O10": [9.45, 1.74, 1.29], "O12": [9.3, 4.1, 5.64], "O13": [9.62, 1.34, 4.32], "O15": [6.65, 1.4, 4.54], "O18": [1.4, 2.42, 5.15], "O19": [10.01, 8.35, 7.96], "O20": [5.06, 11.12, 8.46], "O21": [0.77, 2.77, 2.71], "O24": [5.67, 10.28, 5.95], "O25": [3.49, 8.38, 4.51], "O27": [1.52, 11.21, 1.43], "O29": [8.53, 8.21, 2.52], "O30": [2.69, 5.28, 2.83], "O31": [4.87, 7.98, 7.05], "O33": [10.38, 10.08, 3.22], "O35": [10.76, 2.68, 7.6], "O38": [9.0, 7.37, 10.04], "O39": [0.23, 6.9, 0.63], "O42": [2.9, 9.55, 10.69], "O47": [3.85, 1.24, 5.01], "O51": [4.11, 1.91, 1.26], "O53": [2.86, 10.05, 6.8], "O55": [9.98, 5.53, 8.77], "O56": [1.89, 4.11, 7.35], "O57": [6.85, 10.37, 2.78], "O58": [10.73, 6.88, 3.41], "O62": [1.69, 8.28, 2.22], "O64": [1.69, 10.8, 4.35], "O65": [6.11, 3.72, 2.34], "O68": [3.25, 6.84, 0.64], "O69": [7.31, 7.7, 8.32], "O71": [7.82, 9.35, 10.66], "O72": [3.72, 10.15, 2.42], "Ti75": [4.53, 4.8, 2.65], "Ti79": [0.01, 1.23, 2.4], "Ti86": [4.65, 9.79, 7.25], "Ti87": [2.31, 0.88, 5.72], "Ti89": [1.74, 6.41, 1.69], "Ti91": [4.17, 8.44, 0.31], "Ti99": [11.13, 3.98, 6.3], "Ti103": [5.26, 2.5, 5.14], "Ir108": [2.13, 3.61, 3.73]}}, {"charge": "−3", "unpaired_electrons": 0, "carriers": "on or beside the defect", "lowest_of_the_charges_tried_at_fermi_levels": "above 3.38 eV", "formation_energy_in_r2scan_ev": 15.99, "correction_included_in_hse06_ev": -0.11, "bonds_of_the_added_Ir": "O at 1.96, O at 2.04, O at 2.05, O at 2.06 Å", "other_minima": [{"uncorrected_energy_over_this_in_hse06_ev": 0.39, "unpaired_electrons": 2, "carriers": "some trapped elsewhere in the film"}], "unpaired_electrons_tried_in_either_method": [0, 2, 4], "starts": {"HSE06": 3, "r²SCAN": 18}, "largest_force_ev_per_angstrom": 0.044, "relaxed_positions_of_atoms_that_moved_over_0.15_angstrom": {"O1": [4.42, 4.54, 0.84], "O2": [4.47, 3.38, 4.04], "O3": [6.4, 5.87, 9.73], "O4": [8.38, 1.65, 6.5], "O5": [0.09, 1.29, 9.24], "O6": [7.46, 3.79, 0.19], "O7": [4.76, 8.66, 9.32], "O8": [6.32, 8.24, 4.52], "O9": [2.29, 1.29, 10.24], "O10": [9.35, 1.73, 0.93], "O11": [5.3, 6.38, 3.34], "O12": [9.43, 3.94, 5.53], "O13": [9.74, 1.17, 4.22], "O14": [2.01, 7.5, 7.4], "O15": [6.73, 1.2, 4.46], "O16": [5.53, 8.17, 1.14], "O18": [1.83, 2.63, 4.92], "O19": [9.89, 8.37, 8.07], "O20": [5.05, 11.25, 8.58], "O21": [0.97, 2.79, 2.35], "O23": [6.2, 6.07, 5.93], "O24": [5.99, 10.09, 6.39], "O25": [3.44, 8.36, 4.52], "O26": [8.74, 3.13, 3.03], "O27": [1.17, 11.19, 1.62], "O28": [8.58, 2.87, 8.92], "O29": [8.47, 8.16, 2.61], "O30": [2.87, 5.64, 2.94], "O31": [4.86, 7.86, 6.89], "O32": [1.88, 5.82, 9.21], "O33": [10.82, 9.55, 3.43], "O35": [10.88, 2.52, 7.36], "O36": [5.25, 2.77, 6.93], "O37": [9.91, 9.72, 0.69], "O38": [8.85, 7.48, 10.13], "O39": [0.27, 6.98, 0.59], "O40": [6.93, 3.6, 5.13], "O41": [6.4, 1.25, 0.9], "O42": [2.51, 9.64, 10.63], "O44": [11.11, 8.59, 5.76], "O45": [5.78, 3.02, 9.6], "O47": [4.08, 0.96, 5.25], "O48": [8.78, 10.8, 8.9], "O49": [8.57, 9.8, 5.16], "O51": [3.96, 2.21, 1.48], "O52": [4.5, 10.48, 0.55], "O53": [2.91, 10.02, 7.11], "O55": [9.87, 5.62, 8.94], "O56": [1.82, 4.12, 7.35], "O57": [6.54, 9.85, 2.78], "O58": [10.93, 6.97, 3.3], "O60": [8.05, 5.65, 3.73], "O61": [0.98, 5.53, 5.55], "O62": [2.39, 8.25, 1.99], "O63": [10.67, 10.81, 6.92], "O64": [1.7, 10.68, 4.74], "O66": [9.03, 6.65, 6.12], "O67": [0.67, 9.61, 9.06], "O68": [3.26, 6.78, 0.24], "O69": [7.17, 7.7, 8.3], "O71": [7.54, 9.43, 10.67], "O72": [3.48, 10.55, 2.8], "Ti73": [6.26, 10.31, 1.04], "Ti75": [4.45, 4.8, 2.7], "Ti76": [3.36, 5.12, 10.2], "Ti79": [-0.29, 1.67, 2.29], "Ti80": [2.88, 0.76, 1.21], "Ti82": [7.79, 5.26, 5.49], "Ti83": [10.1, 8.46, 2.12], "Ti84": [9.54, 3.11, 10.53], "Ti85": [5.89, 6.5, 7.78], "Ti86": [4.66, 9.66, 7.67], "Ti87": [2.46, 0.89, 5.8], "Ti89": [1.89, 6.48, 1.71], "Ti90": [8.38, 2.44, 4.84], "Ti91": [3.74, 8.6, 0.15], "Ti92": [1.11, 9.0, 7.36], "Ti95": [5.67, 2.89, 0.82], "Ti96": [8.89, 6.85, 8.12], "Ti97": [1.11, 10.81, 10.54], "Ti98": [6.83, 10.05, 4.84], "Ti99": [11.28, 3.85, 6.16], "Ti100": [9.38, 9.34, 9.76], "Ti102": [1.57, 2.5, 8.72], "Ti103": [5.43, 2.34, 5.16], "Ti104": [4.46, 2.14, 8.39], "Ti105": [6.6, 7.77, 2.73], "Ti106": [10.31, 10.33, 5.12], "Ir108": [2.78, 2.71, 3.1]}}]}